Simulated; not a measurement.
{"formula": "Ba3Sr2Au2", "space_group": "C2/m", "property": "electric field gradients and quadrupole couplings", "method": {"name": "r²SCAN", "program": "dft", "known_error": "These runs use the DFT code's usual PAW data, as the ground state did."}, "notes": ["The gradients are for atoms at rest. Vzz is the tensor's principal value of largest size. A coupling is the size of eQVzz/h, for the isotope's tabulated quadrupole moment Q (Stone, IAEA, INDC(NDS)-0833, 2021). A site's number counts its element's sites in the structure's order.", "Spin–orbit coupling is left out, which can move the gradients at and beside Au. In our tests it moved some heavy elements' by next to nothing, and Bi's in Bi₂Se₃ by over half.", "The gradients are those of the magnetic state, whose order, uneven filling of the orbitals or slight distortion can give a site a gradient or an asymmetry that the structure's symmetry forbids. Where it makes a site's atoms differ, the largest is given. An NQR line leaves out the hyperfine field of that order, which would split it."], "caution": "Some of these results are doubtful; see the notes after them.", "values": {"sites": {"Ba1": {"Vzz_1e21_V_per_m2": 5.33, "asymmetry": 0.31, "isotope": "137Ba", "quadrupole_coupling_size_MHz": 30.4, "highest_NQR_line_MHz": 15.5}, "Ba2": {"Vzz_1e21_V_per_m2": -2.09, "asymmetry": 0.9, "isotope": "137Ba", "quadrupole_coupling_size_MHz": 11.9, "highest_NQR_line_MHz": 6.71}, "Sr": {"Vzz_1e21_V_per_m2": 4.24, "asymmetry": 0.0, "isotope": "87Sr", "quadrupole_coupling_size_MHz": 31.3, "highest_NQR_line_MHz": 5.21}, "Au": {"Vzz_1e21_V_per_m2": 5.67, "asymmetry": 0.66, "Vzz_axis": "along b", "isotope": "197Au", "quadrupole_coupling_size_MHz": 75.0, "highest_NQR_line_MHz": 40.1}}}, "structure": {"cell": {"a": 14.807, "b": 4.348, "c": 10.86, "beta": 118.19}, "sites": [["Ba", "2a", 0, 0, 0], ["Ba", "4i", 0.1148, 0, 0.4249], ["Sr", "4i", 0.314, 0, 0.1923], ["Au", "4i", 0.3215, 0, 0.7534]], "relaxed_in": "r²SCAN", "starting_structure": "a calculated one from the Alexandria database"}, "ground_state": {"method": "r²SCAN", "program": "dft", "energy_above_hull_meV_per_atom": null, "magnetic_order": "ferromagnetic", "kind_of_order_is_decided_in_this_method": false}, "notes_on_the_results": {"notes": ["By Löwdin's projections in the DFT code, Au's d orbitals hold 9.69 electrons, and dxy + dx²−y² − (dxz + dyz)/2 − dz² is 0.00, with z along the axis of Vzz. These counts move charge from anions to cations, so they compare only between sites with like neighbours, and to about 0.03 electron. A positive imbalance makes Vzz more positive, but uneven p orbitals, which aren't counted, often outweigh it.", "The gradient at Au is less sure than the known error says. Those of linear gold(I) were 11 to 38% too small, and those of square-planar gold(III) up to 1.9 mm/s off, most of all where the measured one is near zero.", "At Ba1, Ba2 and Sr, a coarser mesh of k-points may change the gradient by up to a quarter, or by 0.04 × 10²¹ V/m² where it is small.", "Where the asymmetry is near 1, Vzz's sign and axis say little.", "The remaining notes are on the crystal's structure and ground state.", "The magnetic order is undecided, since no order with opposed spins was tried. DFT often gives a metal weak moments that the real one lacks, so this one's may not be real.", "We don't give the energy above the hull, which is in doubt."]}, "run_times": {"this_property": ["r²SCAN single point with electric field gradients (7 atoms, 1,458 k-points, spin-polarised): 7.9 min on 16 vCPUs (Intel Xeon).", "r²SCAN single point with electric field gradients on a coarser k-mesh as a check (7 atoms, 735 k-points, spin-polarised): 2.3 min on 16 vCPUs (Intel Xeon).", "r²SCAN single point (7 atoms, 288 k-points, spin-polarised): 60 s on 16 vCPUs (AMD EPYC).", "Together these used 3.0 vCPU-hours."]}}